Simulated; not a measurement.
{"formula": "Zr5CN4", "space_group": "R-3m", "property": "surface energy and work function", "of": {"face": "(1 0 -1 1)", "termination": "half a plane of Zr, with N at 0.28 Å, Zr at 0.56 Å, N at 0.85 Å, Zr at 1.13 Å and C at 1.41 Å beneath it as cut"}, "method": {"name": "r²SCAN on a slab", "program": "dft", "known_error": "In our r²SCAN tests, work functions were 0.2 eV too low on average and up to 0.7 (37 faces of 16 crystals), and five elements' mean surface energies within 21% of measurement; compounds' are untested."}, "notes": ["The surface stress is rough: in our test on one face of a metal, it went from 0.8 to 1.9 N/m with the mesh and the thickness.", "The cut leaves half of one plane on each side, and a face that ends in a whole plane can have very different values.", "The cut breaks 39.1 Zr–Zr (3.23 to 3.29 Å), 25.3 Zr–N (2.29 to 2.35 Å) and 4.6 Zr–C (2.30 Å) bonds per nm², for the two new faces together.", "The slab is bare and stoichiometric. A learned potential (PET-OMat) chose its cut and starting positions, from which r²SCAN relaxed it. A reconstruction may have been missed, and no other thickness was tried.", "The remaining notes are on the crystal's structure and ground state.", "Another structure of this formula, one from Alexandria in space group I4/m, lies 13 meV per atom below the crystal."], "structure": {"cell": {"a": 3.266, "c": 39.857}, "sites": [["Zr", "3a", 0, 0, 0], ["Zr", "6c", 0, 0, 0.1998], ["Zr", "6c", 0, 0, 0.3992], ["C", "3b", 0, 0, 0.5], ["N", "6c", 0, 0, 0.0984], ["N", "6c", 0, 0, 0.2999]], "relaxed_in": "r²SCAN", "starting_structure": "a calculated one, made by putting other elements into a structure from the Materials Project or the Crystallography Open Database and relaxing it with the learned potential PET-OMat", "slab": {"atoms": 80, "thickness_A": 11.3, "surface_cell": {"a": 3.27, "b": 26.64, "gamma": 90.0}}}, "values": {"surface_energy_J_per_m2": 2.6, "work_function_eV": 3.53, "tensile_surface_stress_averaged_over_directions_N_per_m": -0.7, "outer_atoms_move_out_from_slab_middle_A": {"Zr": -0.24}}, "ground_state": {"method": "r²SCAN", "program": "dft", "energy_above_hull_meV_per_atom": 16, "magnetic_order": "none"}, "notes_on_the_results": {"notes": ["Another cut of this face gives 2.54 J/m², as the mean of its two sides."]}, "run_times": {"this_property": ["The learned potential PET-OMat, first guess at the structure, which DFT may not use (10 atoms): 8 s on 4 vCPUs (AMD EPYC).", "The learned potential PET-OMat, screening and relaxations of candidate slabs, 3 runs (at most 112 atoms): from 23 s (1 face) to 3.0 min (14 faces) on 16 vCPUs, summing to 4.2 min.", "r²SCAN relaxation in a fixed cell (50 atoms, 36 k-points, cell with vacuum, 6 steps): 4 s on one H100 GPU.", "r²SCAN single point (50 atoms, 68 k-points, cell with vacuum): 68 s on 16 vCPUs (Intel Xeon).", "r²SCAN single point (10 atoms, 1,972 k-points): 4 s on one H100 GPU.", "r²SCAN relaxation in a fixed cell, 4 runs (cell with vacuum): from 11 s (10 atoms, 144 k-points, 5 steps) to 2.4 min (80 atoms, 24 k-points, 7 steps) on 16 vCPUs (AMD EPYC), summing to 4.1 min.", "r²SCAN single point (10 atoms, 289 k-points, cell with vacuum): 17 s on 4 vCPUs (AMD EPYC).", "r²SCAN single point, 7 runs: from 13 s (20 atoms, 170 k-points, cell with vacuum) to 2.0 min (80 atoms, 51 k-points, cell with vacuum) on 16 vCPUs (AMD EPYC), summing to 6.4 min.", "Together these used 4.3 vCPU-hours and 9 s of an H100.", "These runs were for 5 cuts of its faces together."]}}